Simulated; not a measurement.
{"formula": "CaCu4In", "space_group": "F-43m", "property": "surface energy and work function", "of": {"face": "(1 0 0)", "terminations": ["Ca, with 2 Cu at 0.89 Å beneath it as cut", "2 Cu, with In at 0.90 Å beneath it as cut"]}, "method": {"name": "r²SCAN on a slab", "program": "dft", "known_error": "In our r²SCAN tests, work functions were 0.2 eV too low on average and up to 0.7 (37 faces of 16 crystals), and five elements' mean surface energies within 21% of measurement; compounds' are untested."}, "notes": ["The surface stress is rough: in our test on one face of a metal, it went from 0.8 to 1.9 N/m with the mesh and the thickness.", "The cut breaks 23.2 Ca–Cu (2.98 Å), 15.5 Cu–Cu (2.53 Å), 15.5 Cu–In (2.98 Å) and 7.7 Ca–In (3.11 Å) bonds per nm², for the two new faces together.", "The slab's two sides differ, so its energy and stress are their means, and any pair of numbers is in the order of the terminations.", "The slab is bare and stoichiometric. A learned potential (PET-OMat) chose its cut and starting positions, from which r²SCAN relaxed it, with its middle held. A reconstruction may have been missed, and no other thickness was tried."], "values": {"mean_surface_energy_J_per_m2": 1.25, "work_function_eV": [2.42, 4.21], "mean_tensile_surface_stress_averaged_over_directions_N_per_m": 1.7, "outer_atoms_move_out_from_slab_middle_A": [{"Ca": 0.07}, {"Cu": -0.19}]}, "structure": {"cell": {"a": 7.186}, "sites": [["Ca", "4a", 0, 0, 0], ["Cu", "16e", 0.6243, 0.6243, 0.6243], ["In", "4c", 0.25, 0.25, 0.25]], "relaxed_in": "r²SCAN", "starting_structure": "a calculated one from the Materials Project", "slab": {"atoms": 24, "thickness_A": 14.4, "surface_cell": {"a": 5.08, "b": 5.08, "gamma": 90.0}}}, "ground_state": {"method": "r²SCAN", "program": "dft", "energy_above_hull_meV_per_atom": 22, "magnetic_order": "none"}, "notes_on_the_results": {"notes": ["Another cut of this face gives 1.22 J/m²."]}, "run_times": {"this_property": ["The learned potential PET-OMat, first guess at the structure, which DFT may not use (6 atoms): 8 s on 4 vCPUs (AMD EPYC).", "The learned potential PET-OMat, screening and relaxations of candidate slabs, 3 runs (at most 112 atoms): from 32 s (1 face) to 1.9 min (7 faces) on 16 vCPUs (Intel Xeon), summing to 3.1 min.", "r²SCAN relaxation in a fixed cell, 5 runs (cell with vacuum): from 23 s (24 atoms, 64 k-points, 4 steps) to 66 s (30 atoms, 48 k-points, 4 steps) on 16 vCPUs (AMD EPYC), summing to 4.1 min.", "r²SCAN single point, 6 runs: from 22 s (24 atoms, 121 k-points, cell with vacuum) to 61 s (30 atoms, 88 k-points, cell with vacuum) on 16 vCPUs (AMD EPYC), summing to 4.6 min.", "r²SCAN single point, 3 runs (6 atoms): from 57 s (1,936 k-points) to 1.8 min (2,288 k-points) on 4 vCPUs (AMD EPYC), summing to 3.8 min.", "Together these used 3.4 vCPU-hours.", "These runs were for 5 cuts of its faces together."]}}